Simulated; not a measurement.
{"formula": "MoTeO6", "space_group": "R-3", "property": "Seebeck coefficient against doping and temperature", "of": {"carriers": "holes"}, "method": {"name": "Boltzmann equation at a constant relaxation time, on HSE06's bands with spin–orbit coupling, as our own script fitted them to its levels and r²SCAN's", "program": "The DFT code and BoltzTraP2 26.3.1", "known_error": "In our only tests with gaps over 1 eV in r²SCAN, on three oxides and TiCoSb, whose gaps reach 2.2 eV, it fell short of all 14 measured coefficients, typically by a third."}, "notes": ["BoltzTraP2 interpolated the bands from 413 k-points that symmetry leaves distinct, and misses further points near the edges by about 1 meV.", "Each mass is that of one parabolic band with as many holes and the same conductivity or Seebeck coefficient.", "The values without an axis are for grains of all orientations side by side.", "While one sign of carrier conducts, the coefficient depends on how the relaxation time changes with energy, and not on its length. The second set of values has scattering in proportion to the density of states, which in doped crystals missed measurements by more, nearly always falling short, and sometimes had the wrong sign.", "Doping only moves the Fermi level in the static crystal's bands, which is crude at 10²¹ per cm³. Phonon drag and polarons are left out, and whether the crystal can be so doped or so heated isn't calculated.", "The remaining notes are on the crystal's structure and ground state.", "The gap in r²SCAN is typically 20 to 30% too narrow, by our tests."], "caution": "Some of these results are doubtful; see the notes after them.", "values": {"net_doping_per_cm3": [1e+18, 1e+19, 1e+20, 1e+21], "seebeck_coefficient_microvolt_per_K": {"300 K": [742, 544, 346, 151], "600 K": [811, 613, 415, 219], "900 K": [855, 657, 459, 262]}, "seebeck_coefficient_with_scattering_by_density_of_states_microvolt_per_K": {"300 K": [721, 523, 325, 130], "600 K": [777, 578, 380, 182], "900 K": [810, 612, 414, 216]}, "seebeck_coefficient_by_axis_microvolt_per_K": {"a": {"300 K": [746, 548, 349, 153], "600 K": [814, 616, 417, 221], "900 K": [857, 659, 461, 264]}, "c": {"300 K": [737, 539, 341, 148], "600 K": [808, 610, 412, 216], "900 K": [852, 654, 456, 260]}}, "conductivity_over_relaxation_time_1e18_per_ohm_m_s": {"300 K": [0.0086, 0.086, 0.86, 9.2], "600 K": [0.009, 0.09, 0.9, 9.1], "900 K": [0.0085, 0.085, 0.85, 8.4]}, "conductivity_over_relaxation_time_by_axis_1e18_per_ohm_m_s": {"a": {"300 K": [0.0069, 0.069, 0.69, 7.5], "600 K": [0.0074, 0.074, 0.74, 7.5], "900 K": [0.0071, 0.071, 0.71, 7.0]}, "c": {"300 K": [0.012, 0.12, 1.2, 12], "600 K": [0.012, 0.12, 1.2, 12], "900 K": [0.011, 0.11, 1.1, 11]}}, "fermi_level_below_the_valence_band_top_eV": {"300 K": [-0.16, -0.1, -0.04, 0.04], "600 K": [-0.37, -0.25, -0.13, 0.0], "900 K": [-0.6, -0.42, -0.24, -0.05]}, "conductivity_mass_in_electron_masses": {"300 K": [3.3, 3.3, 3.3, 3.1], "600 K": [3.1, 3.1, 3.1, 3.1], "900 K": [3.3, 3.3, 3.3, 3.4]}, "seebeck_mass_in_electron_masses": {"300 K": [6.9, 6.9, 6.8, 6.2], "600 K": [5.9, 5.9, 5.8, 5.6], "900 K": [5.5, 5.5, 5.5, 5.4]}, "highest_power_factor_over_relaxation_time_1e10_W_per_m_K2_s": {"300 K": 21, "600 K": 43, "900 K": 58}, "doping_at_that_power_factor_per_cm3": {"300 K": 1e+21, "600 K": 1e+21, "900 K": 1e+21}, "seebeck_coefficient_at_that_power_factor_microvolt_per_K": {"300 K": 154, "600 K": 219, "900 K": 262}, "gap_of_these_bands_eV": 2.87}, "structure": {"cell": {"a": 5.05, "c": 13.12}, "sites": [["Mo", "3a", 0, 0, 0], ["Te", "3b", 0, 0, 0.5], ["O", "18f", -0.0002, 0.3927, 0.2506]], "relaxed_in": "r²SCAN", "starting_structure": "a calculated one from the Alexandria database"}, "ground_state": {"method": "r²SCAN", "program": "dft", "energy_above_hull_meV_per_atom": 56, "magnetic_order": "none"}, "notes_on_the_results": {"notes": ["The bands are r²SCAN's, corrected by a fit to HSE06's own levels at 57 k-points. Near the edges the fit misses a point that is left out of it by about 3 meV, on average.", "The bands have a gap of 2.87 eV, against a gap of 1.99 eV in r²SCAN with spin–orbit coupling.", "Within 0.3 eV of their top, the valence bands have maxima at Γ (one valley, shared by 2 bands).", "The highest power factor is sought among the dopings of 10¹⁷ to 10²¹ per cm³ that give the coefficient the carriers' own sign, and leave the Fermi level within 0.5 eV of the gap. At 600 and 900 K it is still rising at one of those limits."]}, "run_times": {"this_property": ["r²SCAN+SOC single point with band energies, 4 runs (8 atoms, 98 k-points): from 6 s (bands at 74 k-points) to 19 s (bands at 147 k-points) on 16 vCPUs, summing to 41 s.", "r²SCAN+SOC single point with band energies, 3 runs (8 atoms, 98 k-points): from 13 s (bands at 6 k-points) to 14 s (bands at 14 k-points) on 4 vCPUs (Intel Xeon), summing to 40 s.", "Gaussian-process model of a hybrid's correction to the bands, 3 runs: 2 to 3 s each on 4 vCPUs (AMD EPYC), summing to 8 s.", "HSE06+SOC single point with band energies, 2 runs (8 atoms, 4×4×4 k-mesh, light settings): 30 s (bands at 24 k-points) and 30 s (bands at 19 k-points) on 16 vCPUs (AMD EPYC).", "BoltzTraP2, band interpolation and Boltzmann transport (8 atoms, 11 bands, 413 irreducible k-points): 15 s on 4 vCPUs (AMD EPYC).", "BoltzTraP2, band interpolation and search for valleys (8 atoms, 11 bands, 413 irreducible k-points): 7 s on 4 vCPUs (AMD EPYC).", "Together these used 32 vCPU-minutes."]}}